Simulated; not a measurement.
{"property": "binding of a point defect to a dislocation", "host": "CdTe", "host_structure": "zinc-blende", "dislocation": "perfect screw dislocation", "burgers_vector": "1/2⟨110⟩, 4.64 Å long", "line": "⟨110⟩", "form": "shuffle set, in the middle of a six-membered ring (rings as seen along the line)", "defect": "interstitial Li", "series": ["Interstitials at the perfect screw dislocation (shuffle set) in CdTe, by defect", "Interstitial Li at the dislocations of CdTe, by dislocation"], "definition": "The defect's energy in the perfect crystal less that at its best place found at the core, each over the same cell without it, so that a positive value means attraction. The defect is defined by the atoms added and removed, and may take any shape. The main value has the Fermi level at the middle of each method's own gap, and on each side the charge that HSE06 makes stable there, among those found. The cores' own bands keep their filling.", "cell": "A periodic cell of 576 atoms, 18.5 Å long along the line, has two straight dislocations of opposite sign. Each lies 23 Å from the nearest other, and the cell was strained to cancel its mean stress, except along the line. They were begun undissociated, and the cell is too small for widely split partials. One dislocation takes the defect.", "method": "Plane-wave PAW DFT in our DFT code, at 0 K, with no vibrations or spin–orbit coupling. Every run has a cutoff of 330 eV (the middle of its fade, and below the program's default for many elements), with our DFT code's larger frozen core for Cd and Te, and Gaussian smearing of 0.01 eV. r²SCAN relaxed the structures, at its own lattice. The values in HSE06 and a dielectric-dependent r²SCAN hybrid (13.3% exact exchange, which is 1/ε∞ in r²SCAN) are single points on those. Each supercell's energy follows our DFT code's search for lower electronic states, magnetic ones included. The reference is a perfect supercell of 576 atoms with the same length along the line. Forces are under 0.02 eV/Å, at the k-point (¼, ¼, ¼). Charged cells have Kumagai and Oba's correction, with r²SCAN's static permittivity (a mean of 10.7), and the two cells are aligned by the potential at the atoms farthest from the cores. A charge counts only where our own test finds its carriers bound to the defect, and not spread through the cell or along a core. A carrier that only a hybrid's own relaxation would trap is missed.", "search": "At the core the learned potential PET-MAD made 96 relaxations, from unlike hollows and other places and from random leaps. At each charge of the main search another learned potential relaxed 76 starts. In 56 more in all, the interstitial had changed places with a near atom. DFT relaxed 18 structures: the lowest of those, and at other charges its own lowest, and some for their likeness to the crystal's best. The perfect crystal was searched likewise, with 7 in DFT.", "known_errors": "This kind of calculation missed its small check against measurements. In Si, r²SCAN binds neutral O 44% and neutral B 90% more strongly than measured, and neutral Au 53% more weakly, though measurements average over sites. A weaker check of sites, mostly against images of nitride alloys, passed with 9 of 10: in eight cases in GaN, AlN and diamond (four from one experiment) r²SCAN puts the solute on the observed side of the core, as its size alone would, and in GaN it picks the dislocation that gathers more Al, but not the one that gathers more Mg. Binding energies in other hosts, and the charge levels, are unchecked. In 15 repeats, a cell with 1.8 times the atoms changed r²SCAN's binding by 0.025 eV (3%) on average, and by up to 0.08 eV (20%) for a charged dopant in GaAs. In 5, a longer line changed it by 0.016 eV (1%) on average. In 29 random cases, two searches from different seeds, one twice as wide and neither with exchanges of atoms, gave main values within 0.05 eV in 25. For a vacancy and an interstitial in SiC they differed by 0.6 and 0.7 eV (19 and 66%). In 6 cases the energy at some charge differed by over 0.1 eV, so the other charges and the levels are less sure. On 67 bindings in 14 semiconductors, r²SCAN in VASP differed by 0.024 eV (2%) on average, and at most by 0.18 eV (43%), for Cu in InP. That leaves out five in which VASP ended in another spin state, and those in which it gave no value. In 58 tests of r²SCAN, PBEsol and RPBE on small cells, these settings gave forces within 0.5% of those at 600 eV with the default cores.", "charge": {"at_the_core": 1, "in_the_perfect_crystal": 1}, "binding_energy_eV": {"r²SCAN": 0.04, "HSE06": 0.04, "dielectric-dependent r²SCAN hybrid": 0.04}, "agreement": "All find attraction. They span 0.00 eV, or 0% of their mean size.", "by_charge": {"+3": {"r²SCAN at the core": "leaves holes in a band", "r²SCAN in the perfect crystal": "leaves holes in a band"}, "+1": {"r²SCAN at the core": "4 Te + 6 Cd at 2.80–3.48 Å, 0.0 μB", "r²SCAN in the perfect crystal": "4 Te + 6 Cd at 2.83–3.37 Å, 0.0 μB", "binding_eV": {"r²SCAN": 0.04, "HSE06": 0.04}}, "0": {"r²SCAN at the core": "leaves electrons in a band", "r²SCAN in the perfect crystal": "leaves electrons in a band"}, "−1": {"r²SCAN at the core": "leaves electrons in a band", "r²SCAN in the perfect crystal": "leaves electrons in a band"}}, "charge_levels": {"about": "Transitions between the charges that count, in eV above the perfect crystal's valence edge, so with no shallow, hydrogen-like ones. HSE06 has only the charges that r²SCAN makes stable, or nearly so, in or near its gap, at the core or in the crystal. The core's are given only within the window in which the clean core stays neutral, as judged by the clean array's bands and by opening a bond to trap two carriers. Here it's narrowed by a deeper trap, which separate runs found by relaxing a guest's charged form without the guest.", "r²SCAN": {"crystal's_gap": 1.17, "in_the_perfect_crystal": "none found", "window": [0.12, 1.07], "at_the_core": "none found", "binding_eV_with_the_Fermi_level_at_the_window's_ends": [0.04, 0.04]}, "HSE06": {"crystal's_gap": 1.52, "in_the_perfect_crystal": "none found", "window": [0.25, 1.41], "at_the_core": "none found", "binding_eV_with_the_Fermi_level_at_the_window's_ends": [0.04, 0.04]}}, "by_place": {"about": "r²SCAN's binding at each unlike place that it relaxed, with the charge +1 there and in the perfect crystal.", "columns": ["x from the core's middle (Å)", "y", "the clean site's volume (% over the crystal's)", "nearest atoms", "binding (eV)"], "rows": [[1.2, 4.6, 0.0, "4 Te + 6 Cd at 2.80–3.48 Å", 0.04], [-2.8, 4.7, -0.4, "4 Te + 5 Cd at 2.79–3.44 Å", 0.03], [4.1, -2.8, -1.4, "4 Te + 6 Cd at 2.82–3.51 Å", 0.03], [-6.8, 4.8, -0.4, "4 Te + 6 Cd at 2.83–3.49 Å", 0.01], [0.0, -2.9, -0.7, "4 Te + 2 Cd at 2.66–3.20 Å", -0.04], [1.3, 0.0, -1.5, "4 Te + 3 Cd at 2.70–3.37 Å", -0.05], [0.2, -0.8, -1.4, "4 Te + 1 Cd at 2.67–3.00 Å", -0.1]]}, "structures_in_r²SCAN": {"about": "Of the main states. Atoms are given in Å from the guest, with z along the line, and at the core y normal to {111}. The crystal's nearest neighbours are 2.84 Å apart. An interstitial's clean site is the six nearest atoms of the clean cell. A Löwdin charge depends on its basis, and suits only a comparison of the two places.", "clean_core": {"period_ang": 4.64, "in_9.27_ang_of_line": {"rings_of_3_4_5_or_7_atoms": {}, "atoms_without_their_four_usual_neighbours": {}}, "shortest_and_longest_bonds_ang": {"Cd–Te": [2.8, 3.01]}, "least_and_greatest_bond_angle_deg": [89, 134]}, "at_the_core": {"ang_from_the_core's_middle": 4.7, "clean_site's_Voronoi_volume_percent_over_the_crystal's": 0.0, "electron's_potential_energy_at_the_clean_site_over_the_far_atoms'_eV": -0.02, "nearest_atoms": "4 Te + 6 Cd at 2.80–3.48 Å", "host_atoms_that_moved_over_0.3_bonds": 0, "Lowdin_charge_e": 0.56, "moment_added_to_the_cell_muB": 0.0, "charge_correction_eV": 0.06, "atoms": ["Li 0.00 0.00 0.00", "Te -1.36 1.01 -2.23", "Te 0.02 -2.82 -0.09", "Te 2.66 1.01 -0.17", "Te -1.32 1.05 2.39", "Cd 1.39 2.05 2.24", "Cd -1.44 -1.81 2.42", "Cd -1.39 -1.89 -2.40", "Cd 2.74 -1.90 -0.43", "Cd -2.77 2.06 0.13", "Cd 1.34 2.01 -2.51", "Te -3.99 -2.67 -1.45"]}, "in_the_perfect_crystal": {"nearest_atoms": "4 Te + 6 Cd at 2.83–3.37 Å", "host_atoms_that_moved_over_0.3_bonds": 0, "Lowdin_charge_e": 0.57, "moment_added_to_the_cell_muB": 0.0, "charge_correction_eV": 0.06, "atoms": ["Li 0.00 0.00 0.00", "Te 2.67 0.94 0.00", "Te 0.00 -2.83 0.00", "Te -1.33 0.94 -2.31", "Te -1.34 0.94 2.31", "Cd 1.38 1.94 2.38", "Cd -1.38 -1.94 2.38", "Cd -1.37 -1.95 -2.38", "Cd 1.37 1.94 -2.38", "Cd -2.75 1.95 0.00", "Cd 2.75 -1.95 0.00"]}}, "run_times": ["r²SCAN relaxation of the host alone in the dipole's cell, with a search for lower electronic states, in our DFT code (576 atoms): 68 s on one H100.", "a search of a defect's sites and shapes, with the learned potential PET-MAD, 2 runs (576 atoms): 323 to 370 s each on 16 vCPUs (AMD EPYC 9755).", "r²SCAN relaxation of the defect in the dipole's cell, with a search for lower electronic states, in our DFT code, 18 runs (577 atoms): 68 to 107 s each on one H100.", "relaxations with a learned potential, and not DFT, 10 runs (577 atoms): 7 to 19 s each on one shared H100.", "HSE06 single point of the defect in the dipole's cell, with a search for lower electronic states, in our DFT code (577 atoms): 162 s on one H100.", "HSE06 single point of the host alone in the dipole's cell, with a search for lower electronic states, in our DFT code (576 atoms): 155 s on one H100.", "r²SCAN relaxation of carriers that the clean core traps, in the dipole's cell, with a search for lower electronic states, in our DFT code (576 atoms): 76 s on one H100.", "r²SCAN relaxation of carriers that the clean core traps, in the dipole's cell, with a search for lower electronic states, in our DFT code (576 atoms): 81 s on one H200.", "dielectric-dependent r²SCAN hybrid single point of the defect in the dipole's cell, with a search for lower electronic states, in our DFT code (577 atoms): 246 s on one H100.", "dielectric-dependent r²SCAN hybrid single point of the host alone in the dipole's cell, with a search for lower electronic states, in our DFT code (576 atoms): 225 s on one H100.", "r²SCAN relaxation of the host alone in the perfect supercell, with a search for lower electronic states, in our DFT code (576 atoms): 61 s on one H100.", "r²SCAN relaxation of the defect in the perfect supercell, with a search for lower electronic states, in our DFT code, 7 runs (577 atoms): 69 to 98 s each on one H100.", "HSE06 single point of the defect in the perfect supercell, with a search for lower electronic states, in our DFT code (577 atoms): 177 s on one H100.", "HSE06 single point of the host alone in the perfect supercell, with a search for lower electronic states, in our DFT code (576 atoms): 135 s on one H200.", "dielectric-dependent r²SCAN hybrid single point of the defect in the perfect supercell, with a search for lower electronic states, in our DFT code (577 atoms): 233 s on one H100.", "dielectric-dependent r²SCAN hybrid single point of the host alone in the perfect supercell, with a search for lower electronic states, in our DFT code (576 atoms): 201 s on one H200."]}